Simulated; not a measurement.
{"fragment": "SiH3Cl", "formula": "SiH3Cl", "covered_by": "N(CH3)2*, 5 in the cell, or 4.0 a nm²", "face": "tetragonal MoSi₂(112)", "about": "Part of a network of reactions for the thermal atomic layer deposition of MoSi2 on itself. The slab was cut from the crystal at rev-vdW-DF2's lattice (a = 3.215, c = 7.867 Å), and is 8.3 Å thick, with its lowest 57% of atoms held and Si outermost. In rev-vdW-DF2 it had the lowest surface energy of 19 endings of 9 low-index faces that aren't polar, each in its smallest cell, at chemical potentials midway between those of the film's equilibria with its two neighbouring solids. In rev-vdW-DF2's tests of this slab with Cl, CO and an adatom, a finer k-mesh than the energies' moved an energy of adsorption by up to 0.02 eV (1.8%), a wider cell (where the site was the same) by 0.03 eV (2.3%), and more held layers by 0.09 eV (7.4%), where the percentages are of those energies' mean size. Its outer atoms shift off their symmetric places, in patterns that lie within 0.02 eV a cell of one another. The film is taken to be this form of the crystal, though it may grow in another, or be amorphous.", "method": "Plane-wave PAW DFT in our DFT code. rev-vdW-DF2 made the structures and vibrations, from starts that learned potentials proposed, and r²SCAN+rVV10, optB88-vdW and RPBE are single points on those structures. optB88-vdW is close kin to rev-vdW-DF2, so their agreement shows little. RPBE has no dispersion, so it binds large fragments too weakly, to the slab and to each other. A star marks what is adsorbed. Energies are electronic, with no zero-point energy unless they say so. PET-MAD ran with D3 dispersion. The slab is Mo24Si60, with its lowest 48 atoms held, in a cell of 1.24 nm² by 27.5 Å, with a dipole correction. Its k-mesh is 2×2 shifted for structures and 3×3 for energies, which are extrapolated from a Gaussian smearing of 0.2 eV. Each energy had a search for lower electronic states. rev-vdW-DF2's also tested for a magnet, and the other methods have spin only where it found one. In a bond or a structure the slab's atoms are marked (s) and the layer's (l), and z is from the slab's highest atom under the layer alone. Atoms count as bonded within 1.22 times the sum of their covalent radii plus 0.1 Å, and hollows of different stacking aren't told apart. Wavenumbers are with the slab held still, so by the reduced mass the stretch of a bond to one of its atoms is too low, by up to about half where that atom is much the lighter. The layer is held still too, so the stretch of a heavy atom's bond to one of its light atoms can be several times too low. The layer's copies are spectators, and whatever the equation names is added to them. Every structure has that same count, which stay whole on the slab but are arranged anew, and its energy is taken against the layer alone, as its own search arranged it, which needn't be the lowest way. What is added can squeeze the spectators into the rest of a small cell, which can cost more than on a wide face at this coverage. Only a metal atom that is added, bare or in a complex, may bond to spectators, and not if one of its ligands is their like. Any other bond to one counts as another species, and so as another step. Whether such a layer would form, or last at a process's temperature, isn't tested here.", "the_layer_alone_in_rev-vdW-DF2": {"copies_by_their_bonds": {"N to 1 Si": 5}}, "known_errors": ["Against 9 binding energies of H, O and small molecules on Ru, Rh and Ir, derived from measurements, the mean absolute error was 0.33 eV (29% of the mean size) in rev-vdW-DF2, 0.49 (43%) in r²SCAN+rVV10, 0.33 (29%) in optB88-vdW and 0.29 (25%) in RPBE. In rev-vdW-DF2, all of them were too strong. RPBE's error is mostly that of NH₃ and two alkanes, which it binds too weakly or not at all. In rev-vdW-DF2, 7 differences between them of over 0.2 eV (0.61 on average) were 25% off, and 100% had the right sign. So rev-vdW-DF2 missed our pass mark (0.2 eV and 25%, with differences under 50% off and 85% right in sign). Trends between faces are barely tested. No measured case had a halogen, a precursor or a large ligand, or was on Mo or a compound.", "That check is of clean faces. Among spectators only two values were checked, water's binding among O on Ru and CO's barrier to burning among O on Rh (with 0.44 of a layer, against the measured 0.5), and the mean absolute error was 0.18 eV (20% of the mean size) in rev-vdW-DF2, 0.33 (37%) in r²SCAN+rVV10, 0.18 (21%) in optB88-vdW and 0.27 (30%) in RPBE. These are too few for a pass.", "A lower arrangement may exist. A fragment that is no step's reactant has seldom had such a start.", "Of 161 random states and tops on covered faces, a search twice as long from another seed found one lower by over 0.1 eV for 29 (18%), by 1.12 eV at most, and only a higher one for 25. It found one for 1 of the 2 that had none.", "In 14 random cases with no spin in the narrower cells, VASP's r²SCAN+rVV10 gave the saddles' heights over their two ends within 0.008 eV of this program's on average (1.0% of their mean size), and 0.04 eV at worst."], "search": "The learned potential PET-MAD relaxed 56 starts, and then 80 changes to the lowest. The starts brought the free molecule down onto the layer or into a hole in it, or took its poses from the clean face, so a lower form may lie behind a barrier. Some were set aside, as it bonded to a spectator (4 starts). Another learned potential relaxed the lowest again. DFT relaxed 6 of the proposed structures.", "reaction": "SiH3Cl(g) → SiH3Cl*", "its_energy_eV": {"covered": {"rev-vdW-DF2": -0.31, "r²SCAN+rVV10": -0.33, "optB88-vdW": -0.42, "RPBE": 0.21, "range": "0.63 eV, 198% of their mean size (0.11 eV without RPBE)", "signs": "differ, but only by RPBE's"}, "clean": {"rev-vdW-DF2": -0.34, "r²SCAN+rVV10": -0.35, "optB88-vdW": -0.4, "RPBE": 0.14}}, "rise_from_the_clean_face_eV": {"rev-vdW-DF2": 0.03, "r²SCAN+rVV10": 0.01, "optB88-vdW": -0.02, "RPBE": 0.07, "range": "0.09 eV, of values near zero (0.05 eV without RPBE)", "signs": "too near zero to tell"}, "in_rev-vdW-DF2": {"bonded": "it lies clear of the slab", "bonded_on_the_clean_face": "no bond to the slab", "bonds_to_the_slab_Å": "none, and the nearest contact is 3.11 Å", "own_bonds_Å": {"Si1–H2": 1.49, "Si1–H3": 1.49, "Si1–H4": 1.49, "Si1–Cl5": 2.07}, "bader_charge_e": -0.01, "bader_charges_e": {"Si1": 2.68, "H2": -0.64, "H3": -0.65, "H4": -0.65, "Cl5": -0.76}, "work_function_eV": {"the_layer_alone": 3.76, "with_it": 4.0}, "wavenumbers_cm-1": "19 34 41 71 87 175 513 647 651 900 916 919 2146 2185 2194", "to_the_nearest_spectators_Å": ["Si1–H(l) 2.88", "Cl5–H(l) 3.12", "Si1–H(l) 3.28"], "structure_Å": "Si1 0.00 0.00 4.28; H2 0.56 1.30 4.74; H3 -1.48 0.01 4.37; H4 0.45 -0.31 2.89; Cl5 0.72 -1.49 5.53; H(l) -1.00 1.72 2.20; H(l) 1.58 -2.63 2.75; H(l) 1.66 2.11 2.40"}, "run_times": ["a search for a fragment's layers with the learned potential PET-MAD (165 atoms): 3,953 s on 16 vCPUs (AMD EPYC).", "anneals by molecular dynamics, and relaxations with a learned potential, and not DFT (129 atoms): 100 s on one shared H100.", "relaxations with a learned potential, and not DFT, 2 runs (129 to 134 atoms): 2 s each on one shared H100.", "rev-vdW-DF2 relaxation of a slab in our DFT code, 11 runs (129 to 134 atoms): 88 to 236 s each on 16 vCPUs (AMD EPYC, Intel Xeon).", "rev-vdW-DF2 single point on a slab in our DFT code, with a search for lower electronic states, 4 runs (129 to 134 atoms): 46 to 996 s each on 16 vCPUs (AMD EPYC, Intel Xeon).", "a search for a fragment's poses with the learned potential PET-MAD (89 atoms): 198 s on 16 vCPUs (AMD EPYC).", "a search for a fragment's poses among spectators with the learned potential PET-MAD (134 atoms): 1,091 s on 16 vCPUs (AMD EPYC).", "r²SCAN+rVV10 single point on a slab in our DFT code, with a search for lower electronic states, 2 runs (129 to 134 atoms): 141 to 154 s each on 16 vCPUs (AMD EPYC).", "optB88-vdW single point on a slab in our DFT code, with a search for lower electronic states, 2 runs (129 to 134 atoms): 77 to 152 s each on 16 vCPUs (Intel Xeon).", "RPBE single point on a slab in our DFT code, with a search for lower electronic states, 2 runs (129 to 134 atoms): 55 to 120 s each on 16 vCPUs (AMD EPYC, Intel Xeon).", "rev-vdW-DF2 force constants of an adsorbate by finite differences in our DFT code (134 atoms): 400 s on 16 vCPUs (AMD EPYC)."]}